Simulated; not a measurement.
{"formula": "Ca3GeO", "space_group": "Pm-3m", "property": "point defect", "of": {"defect": "As on Ge's site"}, "method": {"name": "HSE06 supercell at one k-point, with the atoms held where r²SCAN left them after a search in PBEsol, and corrected for its size", "program": "VASP 6.6.1, with our DFT code for the band gap and the permittivities, and pydefect 0.10.1 for the correction", "known_error": "Twenty donors' levels were 0.13 eV from measured ones on average, but the eight deeper than 0.1 eV were 0.3 off and the worst 1.2."}, "notes": ["A DX centre isn't ruled out, since the search has missed that deep state of charge −1 in other such donors. Only the nearest neighbours are listed, so longer bonds may be left out.", "A shallow level's depth isn't the hybrid's own, since the model takes its mass and permittivity from the study in r²SCAN.", "The remaining notes are on the crystal's structure and ground state.", "A measured crystal that otherwise matches it is reported with a distortion to a lower symmetry, which the calculated one lacks."], "caution": "Some of these results are doubtful; see the notes after them.", "structure": {"cell": {"a": 4.705}, "sites": [["Ca", "3c", 0, 0.5, 0.5], ["Ge", "1a", 0, 0, 0], ["O", "1b", 0.5, 0.5, 0.5]], "relaxed_in": "r²SCAN", "starting_structure": "a calculated one from the Materials Project"}, "values": {"host_band_gap_eV": 0.49, "stable_charges": [1, 0], "transition_levels": [{"charges": "+1/0", "above_valence_band_eV": 0.49, "below_conduction_band_eV": 0.0, "kind": "shallow donor"}]}, "ground_state": {"method": "r²SCAN", "program": "our DFT code", "energy_above_hull_meV_per_atom": 0, "magnetic_order": "none"}, "notes_on_the_results": {"notes": ["Charges from +1 to −1 were calculated, in a supercell of 50 atoms whose images lie 10.5 Å apart. There, at one mean-value k-point, away from Γ, VASP relaxed seven defect structures with PBEsol, and then, with r²SCAN, the best at each charge that the defect held. A relaxation stops, often at its first step in the second functional, once it is predicted to gain under 4 meV more in the first or 8 meV in the second, and that gain is counted. One that runs out of steps may have up to 50 meV left. The size correction (after Kumagai and Oba) uses a static permittivity of 31, from our DFT code's perturbation theory with r²SCAN. That functional gives this crystal a direct gap of only 0.24 eV, so the permittivity is a rough one, from a coarse k-mesh that avoids the points of high symmetry.", "VASP then ran HSE06 on two of the defect's structures and on the perfect cell, with the atoms held. Those are the states that were stable in r²SCAN or might become so, and the hybrid hasn't tested any other charge. The valence-band top is the perfect cell's highest level, moved by r²SCAN's step from its k-point to the true top, and the gap of 0.5 eV is HSE06's by our DFT code.", "As the Fermi level rises through the gap, the defect's charge goes from +1 to 0. (+1/0) is shallow: no deeper state of its electron was found, and a hydrogen-like model with a calculated band mass of 0.17 free-electron masses binds it by under 0.01 eV. No negative state was found to be stable in the gap.", "Counting from the valence-band top, the study from r²SCAN's energies, in the same gap, has (+1/0) shallow, under 0.01 eV from the conduction-band bottom by a hydrogen-like model.", "At a charge of +1, it has 12 Ca at 3.36 Å and 8 O at 4.06 Å, where Ge had 12 Ca at 3.33 Å and 8 O at 4.07 Å.", "In HSE06 some of the charge is in a band at a charge of 0, so that state is left out.", "These further numbers aren't settled. A state at a charge of 0 isn't counted, since some of the charge is in a band. If it is counted, then by HSE06's own states, at +1 and 0, (+1/0) lies 0.46 eV inside the conduction band. The energy of so spread an electron depends on the cell. At its one k-point, the perfect crystal's lowest empty level lies 0.70 eV above the conduction-band bottom, and the electron gains up to 0.13 eV by exchange with itself.", "Another form of this crystal is 2 meV per atom lower, so this one may be unstable to a distortion that this supercell can't hold.", "The remaining notes are on the crystal's structure and ground state.", "In r²SCAN, a gap as narrow as this crystal's is often half the real one, or less."]}, "run_times": {"this_property": ["Our DFT code, r²SCAN single point (5 atoms, 5×5×5 k-mesh): 4 s on 4 vCPUs (AMD EPYC).", "Our DFT code, HSE06 single point (5 atoms, 128 k-points): 9 s on 16 vCPUs (AMD EPYC).", "Our DFT code, HSE06 single point with band energies (5 atoms, 128 k-points, bands at 2 k-points): 20 s on 16 vCPUs (AMD EPYC).", "Our DFT code, r²SCAN single point with band energies (5 atoms, 256 k-points, bands at 4 k-points): 6 s on 4 vCPUs (AMD EPYC).", "Our DFT code, r²SCAN DFPT permittivity and Born charges with their ground state (5 atoms, 5×5×5 k-mesh): 36 s on 4 vCPUs (AMD EPYC).", "Our DFT code, r²SCAN DFPT Γ-point phonons with their ground state (5 atoms, 5×5×5 k-mesh): 2.2 min on 4 vCPUs (AMD EPYC).", "pydefect, finite-size charge corrections, 7 runs: 2 to 3 s each on 4 vCPUs (AMD EPYC), summing to 17 s.", "Its runs, timed or not, include those on the perfect crystal, and the semilocal search for the defect's structures."]}}